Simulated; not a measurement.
{"formula": "SrNiF4", "space_group": "Cmc2_1", "property": "shifts of the vibrations at Γ with pressure", "method": {"name": "harmonic modes at Γ, from force constants by displacements in r²SCAN+U, in cells with 2% less and more volume, with the shape and atoms relaxed, in the same magnetic order", "program": "The DFT code, with our own scripts for the modes and their slopes", "known_error": "We haven't tested a magnet's slopes against measurement, but in 14 insulators without moments, half of 62 measured slopes, all under 10 cm⁻¹ per GPa, were met within 0.4."}, "notes": ["A Grüneisen parameter is −d ln ν/d ln V, and a slope is that times the frequency over the bulk modulus, both at zero pressure and 0 K.", "In our tests, two codes' Grüneisen parameters differed by up to 0.15 for lines above 170 cm⁻¹, and mostly by up to 0.4 for those from 90 to 150, and none under 90 was compared. For a line near 90 cm⁻¹ that pressure softens fast, they were −5.9 and −4.4.", "Polar modes are taken at their transverse frequencies.", "The magnetic order lowers the symmetry, and so splits some lines. Their means are given.", "Wavevectors q are in the reciprocal axes of the conventional cell.", "The remaining notes are on the crystal's structure and ground state.", "In our tests on five chlorides and bromides, the gap in r²SCAN with a U was up to 1.5 eV too narrow. We have tested no fluoride, whose gap may be several eV too narrow.", "r²SCAN+U can choose the wrong magnetic order, or give one to a crystal that really has none."], "caution": "Some of these results are doubtful; see the notes after them.", "structure": {"cell": {"a": 4, "b": 14.393, "c": 5.588}, "sites": [["Sr", "4a", 0, 0.1558, 0], ["Ni", "4a", 0, 0.4129, 0.0545], ["F", "4a", 0, 0.0863, 0.5695], ["F", "4a", 0, 0.2962, 0.2499], ["F", "4a", 0, 0.3364, 0.7624], ["F", "4a", 0, 0.4656, 0.3906]], "relaxed_in": "r²SCAN+U (U = 2.4 eV on Ni)", "starting_structure": "a calculated one from the Materials Project"}, "values": {"highest_mode_slope_cm-1_per_GPa": 9.5, "highest_mode_gruneisen_parameter": 1.36, "least_gruneisen_parameter_of_modes_from_50_cm-1": 0.2, "modes": [{"frequency_cm-1": 60, "symmetry": "B2", "allowed_in": "Raman and infrared", "gruneisen_parameter": 1.6, "slope_cm-1_per_GPa": 1.3, "kinetic_energy_and_motion": "Sr 56%, F 35%"}, {"frequency_cm-1": 92, "symmetry": "A1", "allowed_in": "Raman and infrared", "gruneisen_parameter": 2.2, "slope_cm-1_per_GPa": 2.7, "kinetic_energy_and_motion": "Sr 85%"}, {"frequency_cm-1": 97, "symmetry": "A2", "allowed_in": "Raman", "gruneisen_parameter": 1.7, "slope_cm-1_per_GPa": 2.2, "kinetic_energy_and_motion": "Sr 69%, Ni 17%"}, {"frequency_cm-1": 113, "symmetry": "B2", "allowed_in": "Raman and infrared", "gruneisen_parameter": 0.2, "slope_cm-1_per_GPa": 0.4, "kinetic_energy_and_motion": "F 50%, Sr 27%, Ni 23%"}, {"frequency_cm-1": 116, "symmetry": "B1", "allowed_in": "Raman and infrared", "gruneisen_parameter": 2.5, "slope_cm-1_per_GPa": 3.9, "kinetic_energy_and_motion": "Sr 39%, F 38%, Ni 23%"}, {"frequency_cm-1": 120, "symmetry": "A1", "allowed_in": "Raman and infrared", "gruneisen_parameter": 0.5, "slope_cm-1_per_GPa": 0.8, "kinetic_energy_and_motion": "F 64%, Ni 22%"}, {"frequency_cm-1": 155, "symmetry": "A2", "allowed_in": "Raman", "gruneisen_parameter": 0.7, "slope_cm-1_per_GPa": 1.5, "kinetic_energy_and_motion": "Ni 59%, Sr 26%, F 16%"}, {"frequency_cm-1": 162, "symmetry": "A1", "allowed_in": "Raman and infrared", "gruneisen_parameter": 0.6, "slope_cm-1_per_GPa": 1.4, "kinetic_energy_and_motion": "F 49%, Sr 28%, Ni 23%"}, {"frequency_cm-1": 177, "symmetry": "B2", "allowed_in": "Raman and infrared", "gruneisen_parameter": 1.19, "slope_cm-1_per_GPa": 2.9, "kinetic_energy_and_motion": "Sr 59%, F 38%"}, {"frequency_cm-1": 183, "symmetry": "A2", "allowed_in": "Raman", "gruneisen_parameter": 1.42, "slope_cm-1_per_GPa": 3.6, "kinetic_energy_and_motion": "F 100%"}, {"frequency_cm-1": 183, "symmetry": "A1", "allowed_in": "Raman and infrared", "gruneisen_parameter": 1.23, "slope_cm-1_per_GPa": 3.1, "kinetic_energy_and_motion": "F 78%"}, {"frequency_cm-1": 186, "symmetry": "B2", "allowed_in": "Raman and infrared", "gruneisen_parameter": 1.0, "slope_cm-1_per_GPa": 2.6, "kinetic_energy_and_motion": "F 85%"}, {"frequency_cm-1": 205, "symmetry": "B1", "allowed_in": "Raman and infrared", "gruneisen_parameter": 0.89, "slope_cm-1_per_GPa": 2.5, "kinetic_energy_and_motion": "F 72%"}, {"frequency_cm-1": 211, "symmetry": "A1", "allowed_in": "Raman and infrared", "gruneisen_parameter": 0.45, "slope_cm-1_per_GPa": 1.3, "kinetic_energy_and_motion": "F 90%"}, {"frequency_cm-1": 216, "symmetry": "B2", "allowed_in": "Raman and infrared", "gruneisen_parameter": 1.06, "slope_cm-1_per_GPa": 3.1, "kinetic_energy_and_motion": "F 72%, Ni 16%"}, {"frequency_cm-1": 224, "symmetry": "A2", "allowed_in": "Raman", "gruneisen_parameter": 0.7, "slope_cm-1_per_GPa": 2.1, "kinetic_energy_and_motion": "F 98%"}, {"frequency_cm-1": 243, "symmetry": "A1", "allowed_in": "Raman and infrared", "gruneisen_parameter": 0.66, "slope_cm-1_per_GPa": 2.2, "kinetic_energy_and_motion": "F 85%"}, {"frequency_cm-1": 252, "symmetry": "B1", "allowed_in": "Raman and infrared", "gruneisen_parameter": 0.64, "slope_cm-1_per_GPa": 2.2, "kinetic_energy_and_motion": "F 74%, Ni 21%"}, {"frequency_cm-1": 253, "symmetry": "B2", "allowed_in": "Raman and infrared", "gruneisen_parameter": 0.28, "slope_cm-1_per_GPa": 1.0, "kinetic_energy_and_motion": "F 75%, Ni 25%"}, {"frequency_cm-1": 273, "symmetry": "B2", "allowed_in": "Raman and infrared", "gruneisen_parameter": 0.52, "slope_cm-1_per_GPa": 1.9, "kinetic_energy_and_motion": "F 84%"}, {"frequency_cm-1": 275, "symmetry": "A1", "allowed_in": "Raman and infrared", "gruneisen_parameter": 1.0, "slope_cm-1_per_GPa": 3.8, "kinetic_energy_and_motion": "F 52%, Ni 37%"}, {"frequency_cm-1": 283, "symmetry": "B1", "allowed_in": "Raman and infrared", "gruneisen_parameter": 1.84, "slope_cm-1_per_GPa": 7.2, "kinetic_energy_and_motion": "F 98%"}, {"frequency_cm-1": 290, "symmetry": "A2", "allowed_in": "Raman", "gruneisen_parameter": 1.75, "slope_cm-1_per_GPa": 7.0, "kinetic_energy_and_motion": "F 90%"}, {"frequency_cm-1": 307, "symmetry": "A1", "allowed_in": "Raman and infrared", "gruneisen_parameter": 1.31, "slope_cm-1_per_GPa": 5.5, "kinetic_energy_and_motion": "F 73%, Ni 27%"}, {"frequency_cm-1": 341, "symmetry": "B2", "allowed_in": "Raman and infrared", "gruneisen_parameter": 1.33, "slope_cm-1_per_GPa": 6.3, "kinetic_energy_and_motion": "F 71%, Ni 26%"}, {"frequency_cm-1": 350, "symmetry": "A1", "allowed_in": "Raman and infrared", "gruneisen_parameter": 1.6, "slope_cm-1_per_GPa": 7.7, "kinetic_energy_and_motion": "F 97%; stretches Ni–F"}, {"frequency_cm-1": 389, "symmetry": "B2", "allowed_in": "Raman and infrared", "gruneisen_parameter": 1.74, "slope_cm-1_per_GPa": 9.3, "kinetic_energy_and_motion": "F 74%, Ni 25%; stretches Ni–F"}, {"frequency_cm-1": 427, "symmetry": "B2", "allowed_in": "Raman and infrared", "gruneisen_parameter": 1.46, "slope_cm-1_per_GPa": 8.6, "kinetic_energy_and_motion": "F 88%; stretches Ni–F"}, {"frequency_cm-1": 449, "symmetry": "A1", "allowed_in": "Raman and infrared", "gruneisen_parameter": 1.33, "slope_cm-1_per_GPa": 8.2, "kinetic_energy_and_motion": "F 81%, Ni 18%; stretches Ni–F"}, {"frequency_cm-1": 461, "symmetry": "A2", "allowed_in": "Raman", "gruneisen_parameter": 1.14, "slope_cm-1_per_GPa": 7.2, "kinetic_energy_and_motion": "F 83%, Ni 17%; stretches Ni–F"}, {"frequency_cm-1": 462, "symmetry": "A1", "allowed_in": "Raman and infrared", "gruneisen_parameter": 1.78, "slope_cm-1_per_GPa": 11.3, "kinetic_energy_and_motion": "F 85%, Ni 15%; stretches Ni–F"}, {"frequency_cm-1": 463, "symmetry": "B1", "allowed_in": "Raman and infrared", "gruneisen_parameter": 1.15, "slope_cm-1_per_GPa": 7.3, "kinetic_energy_and_motion": "F 84%, Ni 16%; stretches Ni–F"}, {"frequency_cm-1": 508, "symmetry": "B2", "allowed_in": "Raman and infrared", "gruneisen_parameter": 1.36, "slope_cm-1_per_GPa": 9.5, "kinetic_energy_and_motion": "F 94%; stretches Ni–F"}], "bulk_modulus_GPa": 73, "percent_change_of_axes_for_1_percent_of_volume": {"a": 0.13, "b": 0.53, "c": 0.35}}, "ground_state": {"method": "r²SCAN+U", "program": "dft", "energy_above_hull_meV_per_atom": 14, "magnetic_order": "antiferromagnetic"}, "notes_on_the_results": {"notes": ["Its harmonic spectrum, by frozen waves, has a mode of 36i cm⁻¹ at q = (1/2, 1/2, 1/2), so the crystal may distort at 0 K, and all of this is for the undistorted structure."]}, "run_times": {"this_property": ["r²SCAN+U relaxation in a fixed cell, 9 runs (24 atoms, 120 k-points, spin-polarised): from 38 s (1 step) to 95 s (5 steps) on 16 vCPUs (AMD EPYC), summing to 10 min.", "r²SCAN+U finite-difference Γ-point phonons with their ground state, 3 runs (24 atoms, 36 k-points, spin-polarised): 12 to 15 min each on 16 vCPUs (Intel Xeon), summing to 39 min.", "Together these used 13 vCPU-hours."]}}